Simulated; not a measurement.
{"material": "amorphous SiO₂/largely crystalline HfO₂ with an oxide layer of 50% Ba and 50% Yb", "family": "dipole layers between amorphous silica and largely crystalline hafnia", "design": {"dopant": "Ba", "codopant": "Yb", "share": 50}, "added_cations_1e14_per_cm2": {"Ba": 3.63, "Yb": 3.63}, "method": "Learned potentials made this structure. NEP89 quenched the two films, and PET-MAD relaxed them, and then, with every mass set to 25 u, melted the middle of the stack at 5000 K, held it at 3200 K for 4.5 ps, cooled it to 1400 K in 9 ps and then to 100 K, and relaxed it. r²SCAN in VASP at 420 eV (PAW, Γ point, dipole correction) then relaxed it for up to 12 steps, towards 0.12 eV/Å. Atoms tagged 0 stayed where the potentials put them, and those tagged 2 moved as one body. A threshold shift is the vacuum step of a blank, which is the same stack with a layer of HfO₂, less this stack's. The learned potential is poor for open 4f shells, so it melted Lu in place of Yb, and only the DFT relaxation tells the two apart. There Yb is trivalent, with its 4f electrons held in the core, so their levels are left out of the gap. Our DFT code has no PAW file of Eu, Gd or Yb with 4f in the core, so VASP calculated these cells. The undoped ones are our DFT code's.", "check_against_measurements": "This method missed its check: for six elements, differences between mean shifts were 0.32 V off, where 0.25 was allowed and predicting no change gives 0.44. That supports a large change's direction, and not its size. The other quantities are unchecked. No measured shift was compared for Ba. No measured shift was compared for Yb.", "limits": "There is no silicon channel, gate metal or fixed charge, and the layer was put at the interface by hand. The potentials have no explicit long-range electrostatics. PET-MAD's energies favour large dipoles more than r²SCAN's do, so it probably exaggerates differences between layers. The slab's free faces can set its gap. The melt's height is fixed by an assumed volume for each oxide, which the added thickness mostly repeats.", "note": "This is one small glass. Its step scatters from glass to glass by 0.6 to 1.2 V, depending on the layer, so only the mean of many is a prediction. A state's shares are of its weight inside VASP's PAW spheres, and another division would give other shares.", "zero_of_the_shifts": "The blank only adds HfO₂ to HfO₂, which should shift nothing, yet its vacuum step lies 0.26 ± 0.05 V from that of the stack with no layer, for an unknown cause. So the zero of these shifts is unsure by about that much, and those from the blank were mostly more negative than the measured ones.", "threshold_shift_of_all_cells_V": {"mean": -0.922, "standard_error": 0.08, "cells": 127, "mean_from_the_stack_with_no_layer": -0.654}, "r2SCAN": {"vacuum_step_hafnia_less_silica_eV": -1.865, "slab_gap_eV": 4.112, "highest_filled_state_shares": {"Si": 0.0, "O": 0.97, "Hf": 0.0, "Ba": 0.01, "Yb": 0.02}, "lowest_empty_state_shares": {"Si": 0.0, "O": 0.15, "Hf": 0.85, "Ba": 0.0, "Yb": 0.0}, "threshold_shift_V": 0.446, "largest_force_left_eV_per_angstrom": 0.167, "dopants": {"Ba": {"effective_coordination_number": 5.83, "oxygen_bond_angstrom": 2.751, "share_of_its_oxygens_on_Si": 0.87, "share_of_its_oxygens_on_Hf": 0.22}, "Yb": {"effective_coordination_number": 4.52, "oxygen_bond_angstrom": 2.154, "share_of_its_oxygens_on_Si": 0.62, "share_of_its_oxygens_on_Hf": 0.44}}, "Si_O_Si_bridges": 37, "oxygens_on_one_Si": 22, "O_O_bonds": 0}, "structure_from_the_learned_potentials": {"cell_angstrom": [10.5, 10.5, 29.0], "elements": "Si O O Si Si Si Si O O Si Si O Si O O O O O O Si O O Si O O O O Si O Si O Si O O O O O O Si O O O Si O Si O Si Si O Si O Si Si O O Si O O O O O O O Si O Si O O O O O O O O O Hf Hf Hf O O O Hf O Hf O Hf O Hf Hf Hf O O O Hf O O Hf Hf O O Hf Hf O O O Hf O O Hf O O Hf O O O O O Hf Hf O O Hf O O Hf O O Hf Hf O O O O O O O O O O O Hf O O O Ba O O O Yb Yb O O Ba O O O Ba O Yb O Ba Yb", "tags": "000110000011010101110110011001011111011101001111100011011110010010101010121212222212222122112112112121211122111211212122112212222111211211211122111111111111111111", "positions_angstrom": [[0.76, 0.581, 5.706], [4.452, 4.374, 7.872], [8.65, 3.185, 6.595], [2.456, 1.578, 13.596], [0.301, 5.532, 9.452], [4.683, 7.5, 6.405], [5.706, 1.906, 5.798], [0.191, 9.733, 6.412], [2.17, 0.05, 5.053], [8.631, 1.666, 6.006], [6.932, 7.679, 10.6], [7.106, 6.991, 9.135], [9.533, 9.768, 7.555], [0.872, 1.71, 13.102], [4.379, 6.017, 5.792], [1.357, 6.279, 8.37], [1.183, 1.844, 6.631], [0.584, 5.437, 13.532], [9.436, 6.566, 18.112], [8.108, 1.101, 13.983], [5.341, 3.475, 5.534], [5.831, 10.16, 8.954], [7.049, 6.065, 13.31], [3.704, 10.429, 7.308], [3.813, 7.754, 7.761], [5.456, 8.441, 10.939], [6.024, 4.811, 13.325], [9.352, 4.511, 7.199], [2.787, 3.875, 5.895], [3.396, 6.175, 16.499], [4.206, 8.718, 5.415], [0.816, 8.7, 19.373], [10.229, 9.879, 8.978], [5.585, 0.846, 11.201], [1.418, 7.454, 18.488], [6.709, 0.451, 13.913], [7.197, 1.58, 5.255], [7.633, 9.221, 10.673], [3.392, 4.156, 9.098], [7.277, 6.601, 11.758], [8.646, 0.603, 7.248], [4.061, 3.352, 10.429], [1.56, 3.396, 6.842], [2.054, 3.38, 8.388], [2.766, 7.053, 8.894], [3.177, 7.468, 15.613], [9.971, 5.737, 14.62], [4.195, 1.742, 10.886], [2.31, 8.113, 9.99], [7.62, 7.162, 7.554], [9.89, 1.242, 5.012], [4.726, 0.668, 8.338], [6.117, 9.928, 10.522], [6.724, 7.209, 14.365], [8.622, 8.436, 7.551], [10.225, 0.556, 12.944], [9.95, 6.711, 10.157], [3.702, 1.119, 9.488], [2.673, 0.298, 14.52], [9.582, 4.357, 8.795], [0.354, 4.46, 6.563], [0.206, 9.769, 12.19], [4.675, 0.869, 5.078], [4.265, 4.461, 6.247], [3.293, 1.533, 12.172], [3.661, 10.243, 5.683], [3.428, 5.713, 9.668], [8.454, 5.859, 6.97], [8.498, 5.386, 13.819], [5.608, 1.663, 7.415], [1.07, 4.676, 10.588], [6.298, 7.531, 6.667], [2.269, 1.633, 20.27], [6.486, 1.631, 23.985], [10.432, 9.956, 18.731], [5.047, 1.63, 22.459], [6.075, 1.704, 18.416], [10.303, 5.126, 22.455], [6.16, 10.379, 22.172], [8.93, 5.124, 23.923], [3.634, 6.886, 21.98], [10.298, 1.63, 22.456], [10.219, 3.531, 18.378], [5.045, 8.632, 22.465], [3.632, 10.383, 21.977], [7.633, 10.379, 23.557], [8.892, 3.37, 21.972], [3.268, 6.927, 19.872], [7.636, 6.878, 23.558], [7.636, 3.375, 23.555], [0.092, 1.483, 16.756], [2.155, 5.176, 19.744], [3.674, 8.635, 23.937], [0.609, 5.411, 18.332], [7.784, 2.874, 17.899], [8.886, 6.88, 21.973], [3.496, 10.492, 19.808], [8.637, 0.036, 19.86], [1.234, 8.63, 23.984], [9.956, 5.189, 20.307], [2.383, 6.88, 23.562], [8.728, 3.366, 19.837], [6.169, 3.378, 22.164], [10.048, 1.626, 20.22], [7.464, 0.092, 18.219], [3.355, 3.378, 19.872], [0.919, 3.378, 22.164], [6.491, 5.126, 23.985], [0.967, 1.468, 18.62], [6.488, 8.624, 16.645], [4.858, 3.486, 18.464], [2.385, 3.378, 23.558], [4.909, 0.015, 18.309], [4.323, 4.947, 15.876], [0.912, 6.88, 22.171], [2.171, 8.854, 20.282], [0.91, 10.381, 22.171], [8.504, 6.792, 19.877], [2.381, 10.381, 23.561], [8.926, 8.63, 23.928], [7.402, 4.918, 19.839], [6.224, 8.962, 18.54], [3.676, 1.63, 23.934], [3.641, 3.376, 21.976], [5.902, 5.241, 18.486], [6.161, 6.881, 22.174], [1.239, 5.127, 23.984], [10.297, 8.631, 22.457], [5.052, 5.127, 22.461], [4.176, 6.524, 17.995], [5.339, 2.184, 16.382], [10.126, 8.229, 20.374], [8.882, 10.381, 21.97], [4.675, 5.313, 20.299], [4.803, 1.676, 20.237], [6.486, 8.629, 23.988], [6.877, 6.998, 18.563], [7.655, 8.774, 20.057], [1.233, 1.633, 23.986], [7.476, 1.73, 20.121], [9.297, 2.908, 16.553], [2.29, 0.029, 18.183], [3.679, 5.129, 23.93], [8.926, 1.625, 23.93], [2.885, 5.179, 12.566], [6.897, 5.11, 16.672], [2.875, 2.974, 14.298], [4.712, 8.554, 20.106], [6.212, 3.772, 15.211], [0.335, 8.636, 10.426], [8.096, 2.495, 14.904], [2.028, 5.347, 16.876], [9.489, 3.976, 11.766], [9.483, 0.212, 14.409], [2.296, 2.932, 18.143], [9.758, 7.187, 15.296], [1.025, 9.253, 15.87], [8.871, 1.449, 12.495], [7.796, 7.039, 16.304], [9.979, 4.638, 15.874], [5.019, 9.32, 14.678], [3.389, 3.08, 16.363]]}, "structure_after_r2SCAN": {"cell_angstrom": [10.5, 10.5, 29.0], "elements": "Si O O Si Si Si Si O O Si Si O Si O O O O O O Si O O Si O O O O Si O Si O Si O O O O O O Si O O O Si O Si O Si Si O Si O Si Si O O Si O O O O O O O Si O Si O O O O O O O O O Hf Hf Hf O O O Hf O Hf O Hf O Hf Hf Hf O O O Hf O O Hf Hf O O Hf Hf O O O Hf O O Hf O O Hf O O O O O Hf Hf O O Hf O O Hf O O Hf Hf O O O O O O O O O O O Hf O O O Ba O O O Yb Yb O O Ba O O O Ba O Yb O Ba Yb", "tags": "000110000011010101110110011001011111011101001111100011011110010010101010121212222212222122112112112121211122111211212122112212222111211211211122111111111111111111", "positions_angstrom": [[0.76, 0.581, 5.706], [4.452, 4.374, 7.872], [8.65, 3.185, 6.595], [2.161, 1.788, 13.38], [0.271, 5.55, 9.432], [4.683, 7.5, 6.405], [5.706, 1.906, 5.798], [0.191, 9.733, 6.412], [2.17, 0.05, 5.053], [8.631, 1.666, 6.006], [6.894, 7.731, 10.545], [7.062, 7.019, 9.105], [9.533, 9.768, 7.555], [0.606, 1.851, 12.805], [4.379, 6.017, 5.792], [1.344, 6.292, 8.358], [1.183, 1.844, 6.631], [0.194, 5.696, 13.417], [8.926, 6.941, 17.813], [7.857, 1.302, 13.803], [5.341, 3.475, 5.534], [5.831, 10.178, 8.962], [6.75, 6.228, 13.176], [3.704, 10.429, 7.308], [3.813, 7.754, 7.761], [5.425, 8.486, 10.936], [5.668, 5.025, 13.154], [9.352, 4.511, 7.199], [2.787, 3.875, 5.895], [2.982, 6.434, 16.18], [4.206, 8.718, 5.415], [0.32, 9.048, 19.066], [10.236, 9.899, 8.974], [5.513, 0.873, 11.206], [0.916, 7.777, 18.191], [6.456, 0.656, 13.85], [7.197, 1.58, 5.255], [7.609, 9.261, 10.66], [3.386, 4.155, 9.095], [7.243, 6.616, 11.654], [8.646, 0.603, 7.248], [4.021, 3.351, 10.43], [1.56, 3.396, 6.842], [2.054, 3.38, 8.388], [2.754, 7.055, 8.893], [2.801, 7.686, 15.22], [9.603, 6.038, 14.51], [4.113, 1.75, 10.866], [2.289, 8.072, 10.042], [7.62, 7.162, 7.554], [9.89, 1.242, 5.012], [4.726, 0.668, 8.338], [6.093, 9.974, 10.535], [6.364, 7.469, 14.087], [8.622, 8.436, 7.551], [9.957, 0.683, 12.749], [9.885, 6.734, 10.091], [3.674, 1.12, 9.459], [2.346, 0.678, 14.517], [9.582, 4.357, 8.795], [0.354, 4.46, 6.563], [0.007, 9.832, 12.156], [4.675, 0.869, 5.078], [4.265, 4.461, 6.247], [3.134, 1.454, 12.09], [3.661, 10.243, 5.683], [3.41, 5.712, 9.659], [8.454, 5.859, 6.97], [8.099, 5.521, 13.878], [5.608, 1.663, 7.415], [1.001, 4.729, 10.609], [6.298, 7.531, 6.667], [1.766, 1.955, 19.969], [5.939, 1.967, 23.647], [9.902, 10.3, 18.44], [4.501, 1.966, 22.122], [5.593, 2.013, 18.121], [9.756, 5.461, 22.117], [5.613, 10.714, 21.835], [8.384, 5.46, 23.586], [3.087, 7.221, 21.642], [9.751, 1.965, 22.119], [9.806, 3.824, 18.151], [4.499, 8.967, 22.127], [3.085, 10.719, 21.639], [7.086, 10.714, 23.22], [8.346, 3.705, 21.634], [2.728, 7.232, 19.551], [7.089, 7.213, 23.22], [7.09, 3.71, 23.218], [-0.296, 1.813, 16.478], [1.655, 5.478, 19.367], [3.128, 8.971, 23.599], [0.096, 5.75, 17.94], [7.378, 3.132, 17.562], [8.339, 7.215, 21.635], [2.998, 10.789, 19.519], [8.122, 0.359, 19.541], [0.687, 8.966, 23.647], [9.423, 5.536, 19.981], [1.836, 7.215, 23.224], [8.234, 3.699, 19.521], [5.622, 3.714, 21.826], [9.525, 1.946, 19.915], [6.943, 0.407, 17.916], [2.869, 3.697, 19.533], [0.373, 3.713, 21.826], [5.945, 5.462, 23.647], [0.491, 1.77, 18.366], [5.982, 8.918, 16.357], [4.41, 3.805, 18.174], [1.838, 3.713, 23.221], [4.401, 0.347, 18.024], [3.905, 5.174, 15.616], [0.366, 7.215, 21.834], [1.654, 9.149, 20.019], [0.364, 10.716, 21.833], [7.991, 7.123, 19.567], [1.834, 10.716, 23.223], [8.38, 8.965, 23.59], [6.903, 5.226, 19.498], [5.71, 9.287, 18.236], [3.129, 1.966, 23.596], [3.094, 3.712, 21.638], [5.391, 5.592, 18.198], [5.614, 7.216, 21.836], [0.693, 5.463, 23.647], [9.75, 8.966, 22.119], [4.505, 5.463, 22.123], [3.694, 6.86, 17.681], [4.945, 2.466, 16.119], [9.606, 8.57, 20.047], [8.336, 10.716, 21.633], [4.142, 5.641, 19.983], [4.284, 1.998, 19.932], [5.94, 8.964, 23.65], [6.36, 7.331, 18.3], [7.139, 9.114, 19.742], [0.687, 1.969, 23.648], [6.969, 2.07, 19.799], [8.938, 3.231, 16.32], [1.751, 0.247, 17.95], [3.133, 5.464, 23.592], [8.379, 1.96, 23.592], [2.659, 5.511, 12.493], [6.457, 5.436, 16.457], [2.545, 3.259, 13.931], [4.183, 8.878, 19.788], [5.916, 4.015, 15.037], [0.281, 8.64, 10.423], [7.861, 2.762, 14.622], [1.594, 5.674, 16.579], [9.277, 4.151, 11.709], [9.225, 0.422, 14.239], [1.886, 3.159, 17.815], [9.353, 7.529, 15.063], [0.666, 9.507, 15.642], [8.589, 1.541, 12.271], [7.35, 7.364, 16.063], [9.654, 5.045, 15.864], [4.632, 9.556, 14.307], [2.979, 3.274, 16.034]]}, "run_times": ["melt and quench of 2 cells with the learned potential PET-MAD, 64 runs (162 atoms): 2,030 to 5,521 s each on 4 vCPUs (AMD EPYC, Intel Xeon).", "r²SCAN relaxation in VASP, 128 runs (162 atoms): 865 to 6,816 s each on 16 vCPUs (AMD EPYC, Intel Xeon).", "HSE06 single point in VASP, 4 runs (162 atoms): 1,138 to 2,024 s each on 16 vCPUs (AMD EPYC, Intel Xeon)."]}